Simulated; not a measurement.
{"material": "amorphous SiO₂/largely crystalline HfO₂ with an oxide layer of 75% Sr and 25% Mo", "family": "dipole layers between amorphous silica and largely crystalline hafnia", "design": {"dopant": "Sr", "codopant": "Mo", "share": 25}, "added_cations_1e14_per_cm2": {"Mo": 1.81, "Sr": 5.44}, "method": "Learned potentials made this structure. NEP89 quenched the two films, and PET-MAD relaxed them, and then, with every mass set to 25 u, melted the middle of the stack at 5000 K, held it at 3200 K for 4.5 ps, cooled it to 1400 K in 9 ps and then to 100 K, and relaxed it. r²SCAN at 500 eV (PAW, Γ point, dipole correction) then relaxed it for up to 12 steps, towards 0.12 eV/Å. Atoms tagged 0 stayed where the potentials put them, and those tagged 2 moved as one body. The undoped stacks' and crystalline oxides' values were calculated beforehand in the DFT code, with the same PAW files. A threshold shift is the vacuum step of a blank, which is the same stack with a layer of HfO₂, less this stack's.", "check_against_measurements": "This method missed its check: for six elements, differences between mean shifts were 0.32 V off, where 0.25 was allowed and predicting no change gives 0.44. That supports a large change's direction, and not its size. The other quantities are unchecked. No measured shift was compared for Mo. Measured with Sr alone, in other stacks: the most negative of five caps of unknown dose (Kirsch et al., Applied Physics Letters, 2008), whose shifts were 0.25 to 0.6 V in size (Sivasubramani et al., VLSI Symposium 2007).", "limits": "There is no silicon channel, gate metal or fixed charge, and the layer was put at the interface by hand. The potentials have no explicit long-range electrostatics. PET-MAD's energies favour large dipoles more than r²SCAN's do, so it probably exaggerates differences between layers. The slab's free faces can set its gap. The melt's height is fixed by an assumed volume for each oxide, which the added thickness mostly repeats.", "note": "This is one small glass. Its step scatters from glass to glass by 0.6 to 1.2 V, depending on the layer, so only the mean of many is a prediction. A state's shares are as the DFT code divides it among the atoms, and another division would give other shares.", "zero_of_the_shifts": "The blank only adds HfO₂ to HfO₂, which should shift nothing, yet its vacuum step lies 0.26 ± 0.05 V from that of the stack with no layer, for an unknown cause. So the zero of these shifts is unsure by about that much, and those from the blank were mostly more negative than the measured ones.", "threshold_shift_of_all_cells_V": {"mean": -0.851, "standard_error": 0.081, "cells": 127, "mean_from_the_stack_with_no_layer": -0.588}, "r2SCAN": {"vacuum_step_hafnia_less_silica_eV": -0.758, "slab_gap_eV": 3.862, "highest_filled_state_shares": {"O": 0.95, "Si": 0.04, "Hf": 0.0, "Mo": 0.0, "Sr": 0.01}, "lowest_empty_state_shares": {"O": 0.41, "Si": 0.0, "Hf": 0.07, "Mo": 0.5, "Sr": 0.02}, "threshold_shift_V": -0.812, "largest_force_left_eV_per_angstrom": 0.074, "dopants": {"Mo": {"effective_coordination_number": 3.91, "oxygen_bond_angstrom": 1.777, "share_of_its_oxygens_on_Si": 0.0, "share_of_its_oxygens_on_Hf": 0.25}, "Sr": {"effective_coordination_number": 4.96, "oxygen_bond_angstrom": 2.546, "share_of_its_oxygens_on_Si": 0.67, "share_of_its_oxygens_on_Hf": 0.26}}, "Si_O_Si_bridges": 42, "oxygens_on_one_Si": 12, "O_O_bonds": 0}, "structure_from_the_learned_potentials": {"cell_angstrom": [10.5, 10.5, 30.0], "elements": "O Si Si O O Si Si O O Si O O O O O O Si Si O O O O O Si O O O O O Si O O Si Si Si O O O O O Si O Si O O Si O Si O O O O O O Si Si Si O Si O Si O O O O O Si Si Si O O O O O O O Hf O O Hf Hf O Hf O Hf O O Hf O O O Hf O O Hf O Hf O O Hf O O O O Hf O O O Hf Hf O O O Hf O Hf O Hf O O O Hf O Hf O Hf O O O Hf O O Hf O O Hf O Hf O O O Hf O O Mo O O O Sr O Sr O O O O O Mo Sr O Sr Sr Sr O O", "tags": "01110110100100100000110011110000010110001101001101000110001101001101100012212112121121211212222111121122221221122221211121122112121112212211212211111111111111111111", "positions_angstrom": [[3.617, 1.126, 7.629], [1.757, 1.055, 10.975], [7.007, 7.96, 17.117], [8.792, 1.265, 10.721], [2.63, 7.328, 5.802], [6.609, 4.77, 11.251], [3.844, 4.504, 16.297], [6.095, 4.151, 6.039], [9.764, 6.821, 13.628], [1.507, 3.139, 6.425], [9.418, 0.23, 6.256], [1.852, 8.276, 10.15], [2.141, 4.634, 6.186], [0.182, 6.115, 6.248], [6.092, 3.395, 10.516], [10.441, 2.784, 6.092], [6.279, 2.517, 6.229], [1.749, 6.162, 6.578], [7.219, 9.412, 7.107], [8.988, 1.961, 8.179], [2.345, 10.225, 11.778], [1.28, 2.019, 12.143], [2.459, 2.173, 5.528], [8.832, 9.543, 7.208], [5.029, 2.333, 14.174], [4.183, 8.288, 11.326], [8.318, 7.682, 10.883], [1.623, 7.817, 12.6], [9.32, 8.074, 6.812], [2.61, 7.685, 8.898], [4.846, 8.746, 6.569], [6.202, 2.205, 7.828], [6.778, 5.261, 7.029], [0.491, 6.592, 12.679], [9.443, 6.507, 7.184], [0.662, 0.847, 9.779], [6.472, 4.469, 12.894], [1.699, 2.822, 8.02], [9.465, 6.393, 8.815], [7.808, 2.2, 5.777], [2.77, 5.242, 13.86], [5.817, 6.177, 10.94], [3.26, 8.761, 6.345], [0.014, 6.11, 11.17], [5.09, 1.649, 5.512], [9.194, 1.832, 6.554], [3.014, 1.649, 10.134], [2.543, 8.63, 11.56], [9.324, 9.931, 8.707], [8.198, 5.024, 10.941], [3.969, 6.852, 9.211], [2.619, 8.9, 7.823], [6.53, 4.688, 8.529], [7.553, 9.485, 17.267], [5.183, 3.873, 13.813], [3.077, 2.262, 8.656], [6.088, 8.315, 7.475], [6.265, 6.781, 6.985], [9.098, 6.413, 10.417], [10.435, 0.475, 15.991], [3.602, 1.123, 5.998], [3.909, 3.151, 17.196], [8.343, 5.433, 6.685], [1.749, 6.509, 8.185], [5.983, 7.889, 15.911], [1.343, 5.227, 13.095], [5.746, 3.326, 8.906], [9.58, 0.947, 9.378], [5.067, 7.413, 10.229], [5.972, 8.356, 9.108], [3.092, 10.142, 5.495], [4.138, 3.494, 8.756], [4.284, 2.884, 20.087], [0.402, 7.953, 22.481], [0.451, 9.704, 24.436], [9.047, 8.022, 19.054], [1.817, 9.703, 22.961], [1.87, 4.502, 18.958], [3.95, 8.129, 18.726], [7.066, 2.696, 22.98], [0.077, 7.964, 20.395], [5.654, 0.951, 22.491], [8.179, 2.773, 19.111], [3.563, 5.821, 17.195], [9.657, 4.447, 24.072], [7.117, 0.693, 14.572], [8.509, 9.7, 24.502], [0.283, 4.462, 20.328], [1.582, 6.27, 20.811], [8.177, 4.446, 22.693], [6.748, 1.123, 18.888], [7.066, 6.197, 22.979], [3.252, 9.701, 24.496], [8.511, 6.2, 24.501], [1.816, 2.702, 22.959], [6.771, 9.64, 20.698], [5.38, 7.941, 20.327], [8.38, 2.51, 16.975], [4.287, 10.302, 14.696], [7.069, 9.698, 22.975], [1.558, 9.676, 20.893], [4.282, 9.725, 20.703], [5.696, 2.696, 24.452], [5.65, 4.446, 22.493], [1.815, 6.203, 22.961], [2.932, 7.953, 22.677], [9.59, 6.146, 20.576], [8.18, 7.948, 22.688], [9.656, 7.949, 24.071], [5.566, 4.439, 20.411], [6.822, 6.226, 20.81], [5.651, 7.942, 22.493], [8.51, 2.696, 24.505], [9.658, 0.949, 24.07], [5.696, 6.194, 24.452], [2.796, 9.707, 19.326], [0.4, 4.451, 22.48], [5.349, 1.033, 20.307], [9.561, 2.758, 20.62], [8.037, 6.693, 16.993], [0.453, 2.702, 24.437], [2.628, 2.528, 18.761], [6.792, 2.717, 20.859], [4.399, 4.45, 24.074], [5.695, 9.698, 24.442], [2.726, 6.37, 19.025], [1.454, 8.013, 18.826], [2.934, 0.95, 22.675], [9.386, 4.462, 18.763], [4.399, 7.949, 24.074], [9.309, 0.993, 18.848], [5.652, 0.627, 12.066], [0.173, 0.984, 20.396], [2.93, 4.455, 22.678], [0.452, 6.2, 24.438], [8.138, 9.874, 19.163], [0.405, 0.956, 22.48], [4.4, 0.949, 24.072], [9.575, 9.777, 20.702], [1.597, 2.637, 20.725], [8.182, 0.948, 22.685], [8.158, 6.126, 19.034], [3.253, 2.701, 24.488], [3.253, 6.203, 24.493], [5.821, 10.447, 13.665], [4.007, 0.786, 18.677], [6.797, 4.408, 18.844], [6.498, 7.635, 18.687], [3.712, 8.122, 15.92], [3.336, 6.635, 14.283], [9.762, 3.222, 12.268], [1.522, 0.778, 18.868], [6.526, 8.874, 13.198], [4.302, 6.074, 20.255], [10.196, 2.86, 14.68], [2.63, 4.236, 15.197], [10.072, 2.122, 16.283], [7.393, 9.778, 10.894], [3.855, 4.357, 12.974], [5.973, 1.553, 16.565], [2.598, 1.769, 14.18], [7.524, 6.822, 14.282], [5.214, 4.627, 15.312], [0.976, 2.7, 17.233]]}, "structure_after_r2SCAN": {"cell_angstrom": [10.5, 10.5, 30.0], "elements": "O Si Si O O Si Si O O Si O O O O O O Si Si O O O O O Si O O O O O Si O O Si Si Si O O O O O Si O Si O O Si O Si O O O O O O Si Si Si O Si O Si O O O O O Si Si Si O O O O O O O Hf O O Hf Hf O Hf O Hf O O Hf O O O Hf O O Hf O Hf O O Hf O O O O Hf O O O Hf Hf O O O Hf O Hf O Hf O O O Hf O Hf O Hf O O O Hf O O Hf O O Hf O Hf O O O Hf O O Mo O O O Sr O Sr O O O O O Mo Sr O Sr Sr Sr O O", "tags": "01110110100100100000110011110000010110001101001101000110001101001101100012212112121121211212222111121122221221122221211121122112121112212211212211111111111111111111", "positions_angstrom": [[3.617, 1.126, 7.629], [1.769, 1.046, 10.958], [7.669, 8.383, 16.941], [8.833, 1.253, 10.724], [2.63, 7.328, 5.802], [6.772, 4.792, 11.126], [4.434, 4.837, 16.164], [6.095, 4.151, 6.039], [9.953, 6.462, 13.588], [1.507, 3.139, 6.425], [9.418, 0.23, 6.256], [1.877, 8.272, 10.162], [2.141, 4.634, 6.186], [0.182, 6.115, 6.248], [6.149, 3.408, 10.496], [10.441, 2.784, 6.092], [6.279, 2.517, 6.229], [1.749, 6.162, 6.578], [7.219, 9.412, 7.107], [8.988, 1.961, 8.179], [2.396, 10.234, 11.75], [1.296, 2.029, 12.107], [2.459, 2.173, 5.528], [8.832, 9.543, 7.208], [5.419, 2.506, 14.178], [4.215, 8.279, 11.317], [8.514, 7.615, 11.027], [1.631, 7.862, 12.611], [9.32, 8.074, 6.812], [2.61, 7.685, 8.898], [4.846, 8.746, 6.569], [6.202, 2.205, 7.828], [6.778, 5.261, 7.029], [0.696, 6.482, 12.634], [9.443, 6.507, 7.184], [0.689, 0.819, 9.748], [6.844, 4.507, 12.764], [1.699, 2.822, 8.02], [9.465, 6.393, 8.815], [7.808, 2.2, 5.777], [3.219, 5.464, 13.727], [5.93, 6.19, 10.871], [3.26, 8.761, 6.345], [0.206, 6.024, 11.115], [5.09, 1.649, 5.512], [9.194, 1.832, 6.554], [3.029, 1.651, 10.128], [2.581, 8.639, 11.566], [9.324, 9.931, 8.707], [8.349, 4.976, 10.768], [3.969, 6.852, 9.211], [2.619, 8.9, 7.823], [6.53, 4.688, 8.529], [8.261, 9.895, 17.058], [5.58, 4.009, 13.722], [3.077, 2.262, 8.656], [6.088, 8.315, 7.475], [6.265, 6.781, 6.985], [9.258, 6.369, 10.432], [11.19, 0.766, 15.905], [3.602, 1.123, 5.998], [4.615, 3.527, 17.085], [8.343, 5.433, 6.685], [1.749, 6.509, 8.185], [6.516, 8.318, 15.851], [1.79, 5.308, 12.991], [5.746, 3.326, 8.906], [9.605, 0.955, 9.374], [5.08, 7.399, 10.221], [5.972, 8.356, 9.108], [3.092, 10.142, 5.495], [4.138, 3.494, 8.756], [5.082, 3.262, 19.943], [1.209, 8.349, 22.304], [1.257, 10.1, 24.259], [9.877, 8.414, 18.804], [2.623, 10.099, 22.784], [2.637, 4.88, 18.812], [4.746, 8.487, 18.601], [7.872, 3.092, 22.803], [0.87, 8.36, 20.201], [6.461, 1.347, 22.314], [8.937, 3.168, 18.94], [4.237, 6.194, 17.015], [10.464, 4.843, 23.895], [7.482, 0.849, 14.347], [9.316, 10.096, 24.324], [1.04, 4.856, 20.147], [2.364, 6.671, 20.638], [8.983, 4.842, 22.516], [7.544, 1.493, 18.74], [7.872, 6.593, 22.802], [4.059, 10.097, 24.319], [9.318, 6.596, 24.324], [2.623, 3.098, 22.782], [7.572, 10.036, 20.526], [6.168, 8.327, 20.179], [9.038, 2.836, 16.81], [4.556, 10.524, 14.548], [7.875, 10.094, 22.798], [2.345, 10.054, 20.714], [5.07, 10.116, 20.558], [6.502, 3.092, 24.275], [6.456, 4.842, 22.316], [2.622, 6.599, 22.784], [3.738, 8.349, 22.5], [10.37, 6.552, 20.369], [8.987, 8.344, 22.511], [10.462, 8.345, 23.894], [6.358, 4.829, 20.246], [7.622, 6.62, 20.624], [6.458, 8.338, 22.316], [9.317, 3.092, 24.328], [10.464, 1.345, 23.893], [6.503, 6.59, 24.275], [3.612, 10.085, 19.168], [1.207, 4.847, 22.303], [6.154, 1.41, 20.156], [10.348, 3.14, 20.426], [8.649, 7.082, 16.78], [1.259, 3.098, 24.26], [3.409, 2.906, 18.659], [7.595, 3.114, 20.681], [5.205, 4.846, 23.896], [6.502, 10.094, 24.265], [3.506, 6.751, 18.888], [2.253, 8.396, 18.643], [3.74, 1.346, 22.498], [10.142, 4.856, 18.575], [5.205, 8.345, 23.896], [10.109, 1.381, 18.632], [5.872, 0.781, 11.932], [0.957, 1.364, 20.216], [3.736, 4.851, 22.5], [1.258, 6.596, 24.261], [8.92, 10.247, 18.958], [1.211, 1.352, 22.302], [5.207, 1.345, 23.895], [10.348, 10.164, 20.502], [2.38, 3.022, 20.566], [8.989, 1.344, 22.508], [8.923, 6.535, 18.824], [4.06, 3.097, 24.311], [4.06, 6.599, 24.316], [6.089, 10.64, 13.537], [4.826, 1.161, 18.516], [7.562, 4.806, 18.665], [7.302, 8.095, 18.555], [4.193, 8.361, 15.713], [3.806, 6.89, 13.992], [9.759, 3.182, 12.368], [2.33, 1.151, 18.72], [6.675, 9.012, 13.08], [5.095, 6.44, 20.087], [10.884, 3.1, 14.627], [3.156, 4.576, 15.148], [10.772, 2.4, 16.246], [7.513, 9.703, 10.812], [4.246, 4.466, 12.881], [6.632, 1.76, 16.466], [2.882, 2.05, 14.012], [7.742, 6.947, 14.163], [5.741, 4.932, 15.105], [1.669, 3.041, 17.149]]}, "run_times": ["melt and quench of 2 cells with the learned potential PET-MAD, 64 runs (164 atoms): 2,013 to 4,847 s each on 4 vCPUs (AMD EPYC, Intel Xeon).", "r²SCAN relaxation, 128 runs (164 atoms): 104 to 1,006 s each on 16 vCPUs (AMD EPYC, Intel Xeon).", "HSE06 single point, 4 runs (164 atoms): 482 to 941 s each on 16 vCPUs (AMD EPYC, Intel Xeon)."]}